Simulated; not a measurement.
{"property": "migration barrier of a dopant or an impurity", "host": "ZnSe", "host_structure": "zinc-blende", "guest": "Ru", "defect": "interstitial Ru", "charge": 0, "unpaired_electrons": 2, "choice_of_charge": "A rough first look in r²SCAN tried the charges +4, +3, +2, +1 and 0, and set aside +3, for which it had no lowest form that held its carriers. This one was taken as the lowest of the rest over part of the gap. It needn't be the stable one at a given Fermi level.", "definition": "The highest point of the lowest path that was found on which the guest can travel without end in at least one direction, counted from the defect's lowest form (a form is a relaxed local minimum), at a fixed charge and spin. As for diffusion in equilibrium, the path needn't pass through that form, though a guest that starts there has to get out of it first. The guest may take a host atom's site while that atom stays beside it (within 3.3 Å for the lowest form, unless the path has a lower one, and about 4.7 Å on the way, or 0.3 Å more in the larger cell). It leaves out the energy to form the defect, and any trapping at others.", "method": "Plane-wave PAW DFT in our DFT code, on the host's r²SCAN lattice, with the supercell fixed and all atoms free. Forms were relaxed from many starts and joined by climbing-image elastic bands, in r²SCAN at 420 eV, in 64 sites with 2×2×2 k-points. The search then went on from its low forms and hops in 128 sites with one mean-value k-point. In all it took 65 relaxations and 27 bands in r²SCAN. r²SCAN's barrier is from single points on the deciding structures, at 520 eV with 2×2×2 k-points. HSE06's adds to each of those the change from r²SCAN to HSE06 in the 64-site cell, where both relaxed the forms and the bands. HSE06 had no search of its own. The number of unpaired electrons was held, and a path on which it changes could be lower. There is no zero-point, thermal, spin–orbit or added dispersion term.", "known_errors": "Against measured barriers of interstitials, r²SCAN missed 13 in covalent semiconductors, mostly silicon, by 0.11 eV on average (at worst 0.75 too low); 5 of H, Li and He in TiO₂, SnO₂ and In₂O₃ by 0.42 eV on average (at worst 1.15 too low); and 10 loosely measured ones, most in nitrides, by 0.43 eV on average (at worst 1.15 too low). HSE06 did about as well. None was of a halogen or in HfO₂, ZrO₂ or Al₂O₃, and a measured barrier can include trapping or be along a harder direction. The search can miss a lower form or path. A second one, with other random starts and twice the effort, moved 3 of 97 barriers by over 0.1 eV. VASP, on the same structures, came within 0.02 eV of 18 r²SCAN barriers of closed-shell defects in hosts with a gap, on average, and 0.11 at worst.", "migration_barrier_eV": {"r2SCAN": 0.83, "HSE06": 0.86}, "r2SCAN_barrier_is_for_travel": "in all three dimensions", "directions": {"about": "These are r²SCAN's as relaxed, and those by extent count from form A. Directions and planes are in the conventional cell, and stand for their equivalents, which together may span more dimensions than one path does. All but the lowest had a lighter search, and so are upper bounds.", "r2SCAN_barriers_by_extent_of_travel_eV": {"in all three dimensions": 0.84}}, "path": {"about": "Structures and energies here are r²SCAN's as relaxed, before the final single points, and energies count from form A. A letter stands for all of a form's copies by symmetry, and a hop may be taken either way. Up to five of the lowest forms are listed, with those on the path. Other atoms than those named may lie well off their sites.", "forms": {"A": {"r2SCAN_energy_eV": 0.0, "is": "Ru between the sites. Nearest to the guest are 4 Zn at 2.56 Å and 6 Se at 2.88 Å."}, "B": {"r2SCAN_energy_eV": 0.51, "is": "Ru between the sites. Nearest to the guest are 1 Se at 2.35 Å, 3 Zn at 2.51 to 2.59 Å and 3 Se at 2.72 to 2.83 Å."}, "C": {"r2SCAN_energy_eV": 0.77, "is": "Ru on a site of Zn, with a displaced Zn atom 2.4 Å from it. Nearest to the guest are 1 Zn at 2.39 Å and 4 Se at 2.52 to 2.57 Å."}}, "hops": [{"hop": 1, "between": ["A", "B"], "largest_moves": "Ru by 2.2 Å", "r2SCAN_energies_along_it_eV": [0.0, 0.3, 0.84, 0.73, 0.66, 0.52, 0.52], "is_the_highest": true, "its_moments_or_occupations_change_on_the_way": true}], "a_sequence_of_hops_that_repeats": [1, 1], "at_the_highest_saddle": "Nearest to the guest are 1 Zn at 2.34 Å, 2 Se at 2.43 to 2.44 Å, 2 Zn at 2.75 to 2.76 Å and 1 Se at 2.90 Å."}, "r2SCAN_as_relaxed_by_sites_in_the_supercell_eV": {"64": 0.84, "128": 0.84, "64, for the larger cell's form and saddle": 0.84}, "structures": {"about": "The cells are the host's r²SCAN ones. The atoms are those within 4.5 Å of the guest, in Å from it, as r²SCAN relaxed them. The saddle needn't lie beside the lowest form.", "space_group": "F-43m (216)", "conventional_cell_ang": [[5.666, 0.0, 0.0], [0.0, 5.666, 0.0], [0.0, 0.0, 5.666]], "supercell_ang": [[0.0, 11.332, 11.332], [11.332, 0.0, 11.332], [11.332, 11.332, 0.0]], "lowest_form": ["Ru 0.00 0.00 0.00", "Zn -1.48 -1.48 1.47", "Zn -1.48 1.48 -1.48", "Zn 1.48 1.48 1.48", "Zn 1.48 -1.48 -1.48", "Se -2.88 0.00 0.00", "Se 0.00 0.00 2.88", "Se 0.00 2.88 0.00", "Se 0.00 -2.88 0.00", "Se 0.01 0.00 -2.88", "Se 2.88 0.00 0.00"], "highest_saddle": ["Ru 0.00 0.00 0.00", "Zn 0.82 -0.83 -2.02", "Se 2.20 1.03 -0.09", "Se -1.03 -2.21 -0.08", "Zn -2.37 -0.61 1.26", "Zn 0.61 2.37 1.27", "Se -0.84 0.85 2.64", "Se -0.80 0.80 -3.08", "Zn -2.15 2.15 -1.54", "Zn 3.45 -0.56 1.24", "Zn 0.56 -3.46 1.24", "Se -0.82 3.71 -0.19", "Se -3.71 0.83 -0.20", "Se 1.99 -1.98 2.60", "Zn 0.58 -0.58 4.04"]}, "warnings_in_any_run_including_those_set_aside": {"cutoff_below_recommended": "The cutoff of 420 eV is below the recommended 500 eV.", "changed_orbitals": "An atom's p, d or f electrons moved to other orbitals or atoms between two SCF runs.", "neb_electronic_states": "The barrier may be based on energies from two different electronic states.", "neb_end_point": "The last end point has a residual force of 0.0552 eV/Å, so the barrier from this end point is underestimated."}, "run_times": ["a first look at one charge, with several r²SCAN relaxations side by side, in our DFT code (65 atoms): 1,545 s on 16 vCPUs (AMD EPYC).", "a stretch of the search, which is many r²SCAN relaxations and elastic bands, in our DFT code, 6 runs (65 to 129 atoms): 511 to 6,672 s each on 32 vCPUs (AMD EPYC).", "r²SCAN single point, in our DFT code, 4 runs (65 atoms): 53 to 152 s each on 16 vCPUs (AMD EPYC).", "r²SCAN single point, at the higher cutoff and on the finer mesh, in our DFT code, 2 runs (129 atoms): 499 to 574 s each on 16 vCPUs (AMD EPYC).", "relaxations in r²SCAN and then in HSE06, in our DFT code (65 atoms): 708 s on 16 vCPUs (AMD EPYC).", "elastic bands in r²SCAN and then in HSE06, with their ends' relaxations, in our DFT code, 2 runs (65 atoms): 2,137 to 2,557 s each on 32 vCPUs (AMD EPYC).", "HSE06 single point, in our DFT code (65 atoms): 938 s on 16 vCPUs (AMD EPYC)."]}